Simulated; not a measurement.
{"formula": "C22H30FeO4", "space_group": "P-1", "property": "refractive index and optical absorption", "method": {"name": "r²SCAN+rVV10 by independent particles, moved to HSE06's gap, without excitons, local fields, phonons or spin–orbit coupling", "program": "dft"}, "notes": ["The onsets rest on HSE06's gap, which is too narrow in such crystals, and leave out excitons, which lower a real edge and so take back much of that error, or reverse it. In our two tests, that gap lay 0.3 and 0.4 eV above the measured edge of absorption.", "The remaining notes are on the crystal's structure and ground state.", "In a crystal of molecules, the gap in r²SCAN+rVV10 was typically 35 to 45% narrower than by G₀W₀ in our tests."], "caution": "Some of these results are doubtful; see the notes after them.", "values": {"refractive_index_at_long_wavelengths": 1.64, "electronic_permittivity": 2.7, "refractive_index_at_589_nm": 1.66, "refractive_index_at_589_nm_by_polarisation": {"at 46° from b": 1.63, "at 48° from a": 1.64, "at 14° from c": 1.72}, "birefringence_at_long_wavelengths": 0.075, "birefringence_at_589_nm": 0.085, "abbe_number": 50, "onset_of_direct_absorption_at_1_per_μm_eV": 5.64, "onset_above_band_gap_eV": 0.51, "onset_of_direct_absorption_at_10_per_μm_eV": 6.51, "direct_absorption_at_589_nm_per_μm": 0, "efficiency_of_an_ideal_solar_cell_0.5_μm_thick_by_direct_absorption_percent": 0.0}, "structure": {"cell": {"a": 6.118, "b": 8.03, "c": 10.168, "alpha": 84.14, "beta": 76.04, "gamma": 82.69}, "sites": [["Fe", "1a", 0, 0, 0], ["H", "2i", 0.0627, 0.7859, 0.2262], ["H", "2i", 0.0568, 0.6093, 0.694], ["H", "2i", 0.0564, 0.1177, 0.4075], ["H", "2i", 0.1034, 0.4277, 0.8024], ["H", "2i", 0.1514, 0.1941, 0.541], ["H", "2i", 0.1915, 0.2861, 0.0359], ["H", "2i", 0.24, 0.4333, 0.6275], ["H", "2i", 0.235, 0.586, 0.9633], ["H", "2i", 0.3096, 0.0196, 0.4544], ["H", "2i", 0.3003, 0.5265, 0.1969], ["H", "2i", 0.3398, 0.0279, 0.7599], ["H", "2i", 0.3919, 0.9788, 0.1016], ["H", "2i", 0.3736, 0.6374, 0.3202], ["H", "2i", 0.4546, 0.7162, 0.9015], ["H", "2i", 0.4808, 0.339, 0.8523], ["C", "2i", 0.0376, 0.9162, 0.1898], ["C", "2i", 0.1067, 0.1801, 0.0889], ["C", "2i", 0.1333, 0.8206, 0.8665], ["C", "2i", 0.1752, 0.9849, 0.8034], ["C", "2i", 0.183, 0.5085, 0.7154], ["C", "2i", 0.2121, 0.0182, 0.1233], ["C", "2i", 0.2036, 0.1378, 0.4438], ["C", "2i", 0.3057, 0.6742, 0.8788], ["C", "2i", 0.3833, 0.5754, 0.7491], ["C", "2i", 0.4401, 0.5712, 0.2277], ["C", "2i", 0.4929, 0.6942, 0.6324], ["O", "2i", 0.3242, 0.2522, 0.3419], ["O", "2i", 0.4271, 0.7371, 0.5295]], "relaxed_in": "r²SCAN+rVV10", "starting_structure": "a measured one from the Crystallography Open Database"}, "ground_state": {"method": "r²SCAN+rVV10", "program": "dft", "energy_above_hull_meV_per_atom": 149, "magnetic_order": "none"}, "notes_on_the_results": {"notes": ["The shift to HSE06's gap, of 1.87 eV, is probably set by d or f levels. It would then be false for the other transitions, and this spectrum far from the real one.", "Every transition is moved up by 1.87 eV, which makes the least direct gap 5.12 eV, as in HSE06. That is also its band gap.", "The transition across r²SCAN+rVV10's least direct gap, at Γ, is forbidden or nearly so: its Kane energy 2|p|²/m is under 0.01 eV. The first transition at that point whose mean Kane energy is 1 eV or more lies 1.78 eV higher.", "Direct absorption that is under 1 per μm, but can still matter in a thick piece, begins at the least direct gap of 5.12 eV.", "Some polarisation reaches 1 per μm at 5.60 eV, but from 5.95 to 6.42 eV none does, and only at 6.74 eV do they all. The first polarisation lies at 28° from c and the last at 27° from a, 83° apart. In between, the strongest absorption falls back to 0.04 per μm, at 5.98 eV.", "Up to 12 eV, the mean ε₂, smoothed by 0.1 eV, has peaks of 0.15 at 5.8 eV, 3.6 at 7.1 eV, 2.9 at 8.8 eV and 1.9 at 10.6 eV.", "A weaker band lies below the main absorption, and the onset at 1 per μm may be either's.", "If this gap lies between the filled and the empty d levels of Fe, HSE06 may overstate it, since in pyrite it sets such levels over 1 eV farther apart than GW does (Zhang and Jiang, 2021, Front. Chem. 9, 747972). The onsets would then be too high, and the index too low.", "The remaining notes are on the crystal's structure and ground state.", "Its volume ends 8% smaller than in the measured structure from which it began. The calculation leaves out thermal and zero-point expansion."], "on_the_method": {"known_error": "In our test on pyrite, in which so large a shift was set by d levels, this method put the edge of absorption over 1 eV too high."}}, "run_times": {"this_property": ["HSE06 single point with band energies (57 atoms, 12 k-points, bands at 8 k-points): 19 s on 16 vCPUs (AMD EPYC).", "r²SCAN+rVV10 single point with independent-particle optics (57 atoms, 40 k-points, 209 bands, k·p interpolation between the k-points): 56 s on 16 vCPUs (Intel Xeon).", "r²SCAN+rVV10 single point with independent-particle optics (57 atoms, 40 k-points, 1 k-point for the optics, 82 empty bands): 28 s on 16 vCPUs (Intel Xeon).", "Together these used 27 vCPU-minutes."]}}